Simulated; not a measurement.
{"subject": "Segregation of F as an interstitial to the coincidence interface of tetragonal WSi2(110) with Ti-terminated TiN(111)", "series": ["Guests as interstitials at the coincidence interface of tetragonal WSi2(110) with Ti-terminated TiN(111), in which the guest changes", "F as an interstitial at the interfaces of WSi2 (C11b), in which the other material or the faces that meet changes"], "method": "Plane-wave PAW r²SCAN, at a cutoff of 570 eV, with no spin–orbit coupling, zero-point energy or entropy. The periodic cell has 135 sites and one guest for every 0.71 nm² of the interface, 9.0 Å from its images. Its size is fixed, and its second interface, whose atoms are held, is 13.6 Å away across the WSi2. The learned potential PET-MAD proposed forms at the interface from 66 starts. r²SCAN relaxed 6 of those forms, mostly the likeliest to be lowest. The perfect crystal, in a cell of 81 sites, was searched likewise. Throughout, the perfect crystal included, the guest is an added atom. It may prefer another sort of site, which isn't compared here. A guest beside a vacancy wasn't tried, and a large one may lie lower there. Nor was it tried on the sites of the TiN or inside that, where it may lie lower. Relaxations ran to 0.015 eV/Å, looser than the program's default, on 6 k-points with a Gaussian smearing of 0.25 eV. Each energy is a single point on 35 k-points, at a smearing of 0.15 eV, with a search for lower electronic states, extrapolated to no smearing. In those the program solves a few k-points and interpolates to the rest, which isn't its default, and the search's trials take a coarser mesh. The other cells' meshes are about as dense. The other methods are such single points on r²SCAN's lowest structures, scaled to their own volume of WSi2: PBEsol (510 eV, lengths × 0.9988) and RPBE (510 eV, lengths × 1.011). Neighbours are an element's atoms up to 1.25 times as far as its nearest. A segregation energy is a form's energy less that of the guest's lowest form in the perfect crystal, so a negative one means that the interface binds it. The perfect crystal's two low forms were also relaxed in r²SCAN in a cell of 432 sites, where that method puts the other one lower. That changes its lowest energy by -0.14 eV in r²SCAN, +0.03 eV in PBEsol and +0.03 eV in RPBE, and the segregation energies count from there. Whether the guest would dissolve or precipitate isn't tested.", "known_errors": "In our tests on 6 cases at interfaces, twice the area moved the lowest segregation energy by 0.04 eV on average (8% of the mean size, and at most 0.11 eV), and the change in the work of separation by 0.07 eV on average (8% of the mean size, and at most 0.18 eV). Harder searches on other potentials found a form over 0.05 eV lower, in the bulk or at the interface, in none of 20 random cases, and on the faces in 4 of 20. None of those tests had a compound wire or SiO2. An added guest in a conducting compound has many forms. In MoSi2 and WSi2 a defect's energy can converge slowly with the cell's size. So a weak binding's sign may differ at a lower coverage. ", "lab_check": "Too few measurements could be compared to pass or fail our segregation energies at interfaces. Against the only one, a loosely measured enthalpy at Al's interface with Al₂O₃, r²SCAN bound the guest too weakly, by 57% of the measured size.", "clean_interface": {"method": "r²SCAN", "surface_cells_of_wire_and_partner": [4, 9], "angle_between_their_shortest_lattice_vectors_deg": 0.2, "wire_strain_percent": 0, "partner_principal_strains_percent": [1.2, 0.4], "wire_thickness_A": 13.6, "partner_thickness_A": 9.6, "wire_atoms_in_a_full_layer": 12, "wire_atoms_added_at_the_interface": 0, "wires_outer_layers": [{"atoms": 12, "spacing_from_the_partners_first_layer_A": 2.34}], "pairs_across_the_interface": {"Si-N": {"shortest_A": 3.49}, "Si-Ti": {"shortest_A": 2.46, "within_3.25_A": {"pairs_per_nm2": 19.7, "mean_A": 2.66}}, "W-N": {"shortest_A": 3.62}, "W-Ti": {"shortest_A": 2.55, "within_3.86_A": {"pairs_per_nm2": 26.8, "mean_A": 3.32}}}, "work_of_separation_J_m2": 4.49, "work_of_parting_one_layer_within_the_wire_J_m2": 4.3, "found_by": "learned potentials' searches over translations and the number of the wire's formula units, with the lowest forms relaxed in r²SCAN. The orientation and termination were chosen, and the interface was kept sharp."}, "in_the_perfect_crystal": [{"form": "interstitial", "r²SCAN": {"nearest_site_of_the_clean_cell_A": 1.04, "guest_to_neighbours_A": {"Si": [1.67], "W": [2.15, 2.15]}, "guest_Voronoi_volume_A3": 10.2, "largest_move_of_the_host_A": 0.64, "guest_Bader_charge_e": -0.98}}, {"form": "interstitial", "r²SCAN": {"nearest_site_of_the_clean_cell_A": 1.01, "guest_to_neighbours_A": {"Si": [1.58], "W": [1.99]}, "guest_Voronoi_volume_A3": 10.5, "largest_move_of_the_host_A": 0.59, "guest_Bader_charge_e": -0.99, "above_the_lowest_eV": 0.03}}], "at_the_interface": [{"form": "interstitial, 0.5 Å from the plane, towards the TiN", "such_places_per_nm2": 1.41, "r²SCAN": {"nearest_site_of_the_clean_cell_A": 1.82, "guest_to_neighbours_A": {"Ti": [2.01, 2.01, 2.04], "W": [2.08], "N": [2.52, 2.53, 2.53], "Si": [2.54, 2.86, 2.86]}, "guest_Voronoi_volume_A3": 10.0, "largest_move_of_the_host_A": 0.23, "guest_Bader_charge_e": -0.82, "segregation_energy_eV": -4.47}}, {"form": "interstitial, 0.5 Å from the plane, towards the TiN", "such_places_per_nm2": 2.82, "r²SCAN": {"nearest_site_of_the_clean_cell_A": 1.8, "guest_to_neighbours_A": {"Ti": [2.01, 2.02, 2.03], "W": [2.08], "N": [2.51, 2.52, 2.54], "Si": [2.6, 2.83, 2.88]}, "guest_Voronoi_volume_A3": 10.0, "largest_move_of_the_host_A": 0.24, "guest_Bader_charge_e": -0.82, "segregation_energy_eV": -4.4}}, {"form": "interstitial, 0.5 Å from the plane, towards the TiN", "such_places_per_nm2": 1.41, "r²SCAN": {"nearest_site_of_the_clean_cell_A": 1.76, "guest_to_neighbours_A": {"Si": [1.95], "Ti": [2.0, 2.0, 2.05], "N": [2.46, 2.61, 2.61]}, "guest_Voronoi_volume_A3": 10.1, "largest_move_of_the_host_A": 0.3, "guest_Bader_charge_e": -0.91, "segregation_energy_eV": -4.37}}, {"form": "interstitial, 0.5 Å from the plane, towards the TiN", "such_places_per_nm2": 2.82, "r²SCAN": {"nearest_site_of_the_clean_cell_A": 1.7, "guest_to_neighbours_A": {"Si": [1.93], "Ti": [1.99, 2.0, 2.1], "N": [2.44, 2.64, 2.65]}, "guest_Voronoi_volume_A3": 10.2, "largest_move_of_the_host_A": 0.35, "guest_Bader_charge_e": -0.91, "segregation_energy_eV": -4.15}}, {"form": "interstitial, 0.6 Å from the plane, towards the TiN", "such_places_per_nm2": 2.82, "r²SCAN": {"nearest_site_of_the_clean_cell_A": 1.78, "guest_to_neighbours_A": {"Ti": [1.95, 1.95, 2.0], "Si": [2.2, 2.67], "N": [2.44, 2.47, 2.48]}, "guest_Voronoi_volume_A3": 10.1, "largest_move_of_the_host_A": 0.35, "guest_Bader_charge_e": -0.86, "segregation_energy_eV": -4.08}}, {"form": "interstitial, 0.3 Å from the plane, towards the TiN", "such_places_per_nm2": 2.82, "r²SCAN": {"nearest_site_of_the_clean_cell_A": 1.46, "guest_to_neighbours_A": {"Si": [1.78], "Ti": [1.99, 2.0, 2.21], "N": [2.24]}, "guest_Voronoi_volume_A3": 10.3, "largest_move_of_the_host_A": 0.46, "guest_Bader_charge_e": -0.94, "segregation_energy_eV": -3.58}}], "lowest_form": {"segregation_energy_eV": {"r²SCAN": -4.47, "PBEsol": -4.33, "RPBE": -4.1}, "agreement": "The methods agree on the sign. In r²SCAN, PBEsol and RPBE the interface binds the guest. They span 0.37 eV, or 8% of the largest."}, "cohesion": {"method": "The cell is parted between its two materials by 13 Å of vacuum, with a dipole correction, and relaxed. The change in the work of separation is the guest's energy on the faces less that in its lowest form at the interface (Rice and Wang's measure), so a positive one strengthens it and a negative one embrittles it. This is ideal brittle parting, with no plasticity, and it matters only as far as the guest gathers there. r²SCAN relaxed 3 of the potential's forms on the faces. The two materials stay joined at the cell's second interface.", "lab_check": "This sort missed its lab check, of the sign of a guest's effect on adhesion. With the guest in the lowest form that counted on either face, r²SCAN (in some cases r²SCAN+rVV10) had the right sign in 12 of 13 cases where it lowers a measured adhesion, and in 6 of 11 where it raises one (3 of 11 before we found values on oxides' faces unsound, and stopped counting them). With the guest kept on the wire's face those were 9 of 13 and 9 of 11. Most of the measurements are loose, and a bare face can be far more reactive than a real one.", "doubts": ["Some of these results are doubtful; see the notes after them."], "with_the_guest_on_the_face_of_the_wire": {"form": "added, 2.0 Å beyond the outermost plane of the face of WSi2", "r²SCAN": {"guest_to_neighbours_A": {"W": [1.9]}, "largest_move_of_the_host_A": 0.25, "guest_Bader_charge_e": -0.66, "change_in_work_function_eV": 0.46, "segregation_energy_eV": -6.97}, "change_in_work_of_separation_eV_per_guest": {"r²SCAN": -2.5, "PBEsol": -2.57, "RPBE": -2.87}, "at_this_coverage": {"r²SCAN": {"J_m2": -0.57, "percent_of_the_clean_work": -12.6}}, "agreement": "The methods agree on the sign. In r²SCAN, PBEsol and RPBE it lowers the work of this parting, which isn't the easiest. They span 0.37 eV, or 13% of the largest."}, "with_the_guest_on_the_face_of_the_other_material": {"form": "added, 1.2 Å beyond the outermost plane of the face of TiN", "r²SCAN": {"guest_to_neighbours_A": {"Ti": [2.13, 2.14, 2.14], "N": [2.9, 2.91, 2.91]}, "largest_move_of_the_host_A": 0.02, "guest_Bader_charge_e": -0.83, "change_in_work_function_eV": -0.05, "segregation_energy_eV": -8.36}, "change_in_work_of_separation_eV_per_guest": {"r²SCAN": -3.89, "PBEsol": -3.87, "RPBE": -4.04}, "at_this_coverage": {"r²SCAN": {"J_m2": -0.88, "percent_of_the_clean_work": -19.6}}, "agreement": "The methods agree on the sign. In r²SCAN, PBEsol and RPBE it lowers the work of separation of the interface. They span 0.17 eV, or 4% of the largest."}, "notes_on_the_results": {"doubts": ["In r²SCAN, PBEsol and RPBE, on the faces, the cell without the guest is magnetic, and the guest can change its moments.", "The clean WSi2 parts more easily within itself, so this isn't where the joint would break, and its own atoms may also gain by staying on the other face."]}}, "structure": {"about": "The lowest form at the interface, relaxed in r²SCAN, in Å, from the guest outwards. The interface is normal to z.", "cell": [[9.029, 0.0, 0.0], [4.46, 7.851, 0.0], [1.113, 0.648, 23.214]], "atoms": "F 0.00 0.00 0.00; Ti 1.64 -0.95 0.68; Ti -0.02 1.90 0.68; Ti -1.68 -0.97 0.63; W 0.84 0.49 -1.84; N 1.53 0.89 1.79; N -1.50 0.88 1.83; N 0.02 -1.74 1.83; Si -1.43 -0.83 -1.93; Si 0.87 -2.15 -1.67; Si -1.44 1.82 -1.67; Ti 0.01 0.01 2.98; Ti 0.07 -3.45 0.67; Ti -2.97 1.77 0.67; Si 0.86 3.04 -1.57; Si 3.07 -0.75 -1.57; Ti 3.04 1.77 0.57; N -3.03 -1.76 1.88; N 3.06 -1.73 1.90; N 0.01 3.52 1.90; Si 3.06 1.78 -1.92; Si -0.27 -0.16 -4.03; W -1.40 -3.43 -1.73; W -3.68 0.48 -1.73; Ti -1.47 -2.62 3.01; Ti -3.00 0.01 3.01; Ti 3.03 0.01 3.04; Ti 1.51 2.63 3.04; Ti -1.52 2.62 3.09; Ti 1.53 -2.61 3.09; Si -3.63 -2.11 -1.58; N -1.48 -0.86 4.23; N 1.55 -0.84 4.26; N 0.03 1.76 4.26; Ti -2.99 -3.48 0.67; Ti -4.50 -0.89 0.66; Si 1.96 1.14 -4.06; W 1.98 -1.48 -3.96; W -0.31 2.45 -3.96; Si -0.27 -2.79 -3.95; Si -2.56 1.14 -3.95; N 4.53 0.89 1.80; N 3.01 3.50 1.80; W -2.56 -1.49 -3.99; N 3.02 1.76 4.27; N -3.02 1.76 4.27; N 0.04 -3.49 4.27; Ti 0.06 -1.73 5.47; Ti -1.47 0.91 5.47; Ti 1.52 0.88 5.51; Si 4.23 -0.17 -3.94; Si 1.93 3.76 -3.94; Ti -4.46 -2.59 3.06; Ti 4.52 2.63 3.01; N -2.95 -3.49 4.28; N -4.50 -0.84 4.28; Si 5.27 3.07 -1.56; W 4.22 2.46 -3.98; W 0.82 0.48 -6.25; Si -1.44 -0.84 -6.25; Ti -2.98 -1.74 5.48; Ti 0.00 3.51 5.56; Ti 3.05 -1.73 5.56; Si 0.86 -2.14 -6.22; Si -1.44 1.80 -6.22; N 0.05 0.03 6.66; Si -4.80 -2.79 -3.90; Ti -5.99 -3.48 0.91; Si 3.09 -0.84 -6.23; Si 0.79 3.10 -6.23; W -5.89 -3.43 -1.66; N 5.99 3.49 1.88; Ti 4.54 0.90 5.51; Ti 3.02 3.51 5.51; Si 3.09 1.80 -6.24; W -1.41 -3.45 -6.23; W -3.69 0.48 -6.23; N -2.99 0.03 6.66; N -1.45 -2.62 6.66; N -1.49 2.63 6.72; N 1.56 -2.59 6.72; N 1.52 2.64 6.73; N 3.05 0.02 6.73; Si -3.67 -2.14 -6.24; Ti -1.47 -0.85 7.62; Ti 0.01 1.74 7.87; Ti 1.52 -0.85 7.87; N -5.97 -3.48 4.32; Si 6.46 3.76 -3.91; N -4.45 -2.59 6.72; Si -0.31 -0.18 -8.50; N 4.53 2.63 6.72; Ti -2.98 1.75 7.83; Ti 0.05 -3.46 7.83; Ti 3.02 1.76 7.95; Si 5.32 3.10 -6.23; Si 1.93 1.12 -8.50; W -0.33 2.44 -8.49; W 1.96 -1.49 -8.49; Ti 6.03 3.51 5.55; Si -2.58 1.12 -8.50; Si -0.31 -2.80 -8.50; W -2.56 -1.49 -8.50; Ti -4.45 -0.85 7.88; Ti -2.94 -3.44 7.88; W -5.92 -3.44 -6.22; Si -2.53 -4.09 -8.50; Si -4.81 -0.18 -8.50; W 4.19 2.44 -8.49; Si 0.84 0.49 10.09; Si -4.81 -2.80 -8.49; W -1.47 -0.85 10.18; Si -1.51 1.79 10.11; Si 0.81 -2.20 10.11; Ti -5.94 -3.46 7.93; W 0.76 3.08 10.24; W 3.05 -0.86 10.24; W 0.79 0.46 -10.73; Si -3.78 0.51 10.09; Si -1.42 -3.54 10.09; Si -1.45 -0.85 -10.82; Si 3.05 1.77 10.42; Si -3.74 -2.18 10.12; Si -1.46 1.77 -10.77; Si 0.82 -2.15 -10.77; Si 0.78 3.09 -10.78; Si 3.07 -0.84 -10.78; Si 3.07 1.79 -10.71; W -3.71 0.46 -10.77; W -1.43 -3.45 -10.77; Si -3.69 -2.15 -10.82; Si -7.04 -4.10 -8.48; W 5.29 3.08 10.26; Si 5.28 3.08 -10.72; Si -5.98 -3.48 10.40; W -5.93 -3.45 -10.74"}, "run_times": ["relaxations with the learned potential PET-MAD, which propose the guest's sites, 4 runs (81 to 135 atoms): 63 to 264 s each on 16 vCPUs (AMD EPYC).", "r²SCAN relaxation, 33 runs (81 to 136 atoms): 89 to 500 s each on 8 vCPUs (AMD EPYC, Intel Xeon).", "r²SCAN single point, with a search for lower electronic states, in the DFT code, 5 runs (81 to 82 atoms): 285 to 490 s each on 8 vCPUs (AMD EPYC, AMD EPYC 9755, Intel Xeon).", "PBEsol stresses of the perfect crystal, for its lattice, in the DFT code (3 atoms): 22 s on 16 vCPUs (AMD EPYC).", "PBEsol single point, with a search for lower electronic states, in the DFT code, 4 runs (81 to 82 atoms): 159 to 404 s each on 8 vCPUs (AMD EPYC, Intel Xeon).", "RPBE stresses of the perfect crystal, for its lattice, in the DFT code (3 atoms): 25 s on 16 vCPUs (AMD EPYC).", "RPBE single point, with a search for lower electronic states, in the DFT code, 4 runs (81 to 82 atoms): 163 to 254 s each on 8 vCPUs (AMD EPYC, Intel Xeon).", "r²SCAN single point, with a search for lower electronic states, in the DFT code, 7 runs (135 to 136 atoms): 432 to 594 s each on 16 vCPUs (AMD EPYC, Intel Xeon).", "PBEsol single point, with a search for lower electronic states, in the DFT code (136 atoms): 313 s on 16 vCPUs (AMD EPYC).", "PBEsol single point, with a search for lower electronic states, in the DFT code (135 atoms): 21 s on one H200.", "RPBE single point, with a search for lower electronic states, in the DFT code, 2 runs (135 to 136 atoms): 313 to 334 s each on 16 vCPUs (AMD EPYC, Intel Xeon).", "r²SCAN relaxation, 5 runs (135 to 136 atoms): 764 to 5,329 s each on 16 vCPUs (AMD EPYC, Intel Xeon, Intel Xeon 6975P-C).", "r²SCAN single point, with a search for lower electronic states, in the DFT code (135 atoms): 6,307 s on 32 vCPUs (Intel Xeon).", "r²SCAN single point, with a search for lower electronic states, in the DFT code, 5 runs (136 to 433 atoms): 64 to 196 s each on one H100.", "PBEsol single point, with a search for lower electronic states, in the DFT code, 6 runs (135 to 433 atoms): 27 to 87 s each on one H100.", "RPBE single point, with a search for lower electronic states, in the DFT code, 6 runs (135 to 433 atoms): 29 to 92 s each on one H100.", "r²SCAN relaxation, 2 runs (433 atoms): 23 to 29 s each on one H100."]}